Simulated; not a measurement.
{"formula": "LiBa2AlGe2", "space_group": "Ibam", "property": "band gap", "method": {"name": "HSE06, without phonons or spin–orbit coupling", "program": "dft", "known_error": "In our tests HSE06 closed several narrow gaps, of up to 0.3 eV, and an optical one of 0.75 eV. A zero can also be false where the real crystal has a lower symmetry."}, "values": {"band_gap_eV": 0.0}, "structure": {"cell": {"a": 6.554, "b": 15.273, "c": 6.491}, "sites": [["Li", "4a", 0, 0, 0.25], ["Ba", "8j", 0.2387, 0.1614, 0], ["Al", "4b", 0.5, 0, 0.25], ["Ge", "8j", 0.2313, 0.4044, 0]], "relaxed_in": "r²SCAN", "starting_structure": "a calculated one from the Alexandria database"}, "ground_state": {"method": "r²SCAN", "program": "dft", "energy_above_hull_meV_per_atom": 0, "band_gap_eV": 0.0, "magnetic_order": "none"}, "notes_on_the_results": {"notes": ["The valence and conduction bands overlap, by at least 0.26 eV."]}, "run_times": {"this_property": ["HSE06 single point with band energies (12 atoms, 48 k-points, bands at 9 k-points): 33 s on 16 vCPUs (Intel Xeon)."]}}